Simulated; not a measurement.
{"formula": "La3Cu4Al4", "space_group": "I-43m", "property": "electric field gradients and quadrupole couplings", "method": {"name": "r²SCAN", "program": "dft", "known_error": "In our tests on 74 crystals, 83 quadrupole couplings of various elements lay typically 10% from the measured ones, and within 25% four times in five, though small ones can be far off."}, "notes": ["The gradients are for atoms at rest. Vzz is the tensor's principal value of largest size. A coupling is the size of eQVzz/h, for the isotope's tabulated quadrupole moment Q (Stone, IAEA, INDC(NDS)-0833, 2021)."], "caution": "Some of these results are doubtful; see the notes after them.", "structure": {"cell": {"a": 7.695}, "sites": [["La", "6b", 0, 0.5, 0.5], ["Cu", "8c", 0.185, 0.185, 0.185], ["Al", "8c", 0.366, 0.366, 0.366]], "relaxed_in": "r²SCAN", "starting_structure": "a calculated one from the Alexandria database"}, "values": {"sites": {"La": {"Vzz_1e21_V_per_m2": -12.8, "asymmetry": 0.0, "isotope": "139La", "quadrupole_coupling_size_MHz": 63.6, "highest_NQR_line_MHz": 13.6}, "Cu": {"Vzz_1e21_V_per_m2": -0.76, "asymmetry": 0.0, "Vzz_axis": "along ⟨111⟩ (towards a neighbouring Al)", "isotope": "63Cu", "quadrupole_coupling_size_MHz": 4.04, "highest_NQR_line_MHz": 2.02}, "Al": {"Vzz_1e21_V_per_m2": 0.59, "asymmetry": 0.0, "isotope": "27Al", "quadrupole_coupling_size_MHz": 2.1, "highest_NQR_line_MHz": 0.63}}}, "ground_state": {"method": "r²SCAN", "program": "dft", "energy_above_hull_meV_per_atom": 56, "magnetic_order": "none"}, "notes_on_the_results": {"notes": ["At Cu, a coarser mesh of k-points changes the gradient by 6%.", "Among the atoms of Cu, Vzz lies along 4 different directions.", "By Löwdin's projections, Cu's d orbitals hold 9.70 electrons, and dxy + dx²−y² − (dxz + dyz)/2 − dz² is +0.03, with z along the axis of Vzz. These counts move charge from anions to cations, so they compare only between sites with like neighbours, and to about 0.03 electron. A positive imbalance makes Vzz more positive, but uneven p orbitals, which aren't counted, often outweigh it.", "At La and Al, a coarser mesh of k-points may change the gradient by up to a quarter, or by 0.04 × 10²¹ V/m² where it is small."]}, "run_times": {"this_property": ["r²SCAN single point with electric field gradients, 2 runs (11 atoms): 15 s (8×8×8 k-mesh) and 24 s (10×10×10 k-mesh) on 4 vCPUs (AMD EPYC).", "r²SCAN single point (11 atoms, 8×8×8 k-mesh): 17 s on 4 vCPUs (AMD EPYC).", "Together these used 3.7 vCPU-minutes."]}}